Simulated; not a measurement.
{"formula": "GeSi2As3", "space_group": "C2/m", "property": "band gap", "method": {"name": "HSE06, without phonons or spin–orbit coupling, but for the values that name the coupling", "program": "dft", "known_error": "In our tests on 150 semiconductors to which it gave 1 to 4 eV, HSE06 missed the measured gap by 0.3 eV on average, and was up to about 1 eV too narrow in ionic ones."}, "notes": ["HSE06's band edges were sought on its k-mesh, at points where the ground state's bands lie at or near their edges, and where its own levels pointed to a narrower gap. So a place that symmetry doesn't fix is usually taken from those bands, and is only rough.", "Coordinates of k are in the reciprocal axes of the conventional cell."], "caution": "The crystal's structure or ground state is in some doubt; see the notes after the results.", "values": {"band_gap_eV": 1.33, "gap_type": "indirect", "valence_top_at": "near k = (0.98, 0.05, −0.13)", "conduction_bottom_at": "near k = (0.02, 0.36, −0.5)", "least_direct_gap_eV": 1.43, "least_direct_gap_at": "zone-boundary point k = (1, 0, −0.5)", "band_gap_with_spin_orbit_eV": 1.32}, "structure": {"cell": {"a": 16.197, "b": 3.702, "c": 9.669, "beta": 106.38}, "sites": [["Ge", "4i", 0.1322, 0, 0.416], ["Si", "4i", 0.2384, 0, 0.2878], ["Si", "4i", 0.4344, 0, 0.9093], ["As", "4i", 0.1492, 0, 0.0469], ["As", "4i", 0.1652, 0, 0.6791], ["As", "4i", 0.4656, 0, 0.6804]], "relaxed_in": "r²SCAN+rVV10", "starting_structure": "a calculated one from the Open Quantum Materials Database"}, "ground_state": {"method": "r²SCAN+rVV10", "program": "dft", "energy_above_hull_meV_per_atom": 7, "band_gap_eV": 0.99, "magnetic_order": "none"}, "notes_on_the_results": {"notes": ["The gap with spin–orbit coupling is HSE06's, less the 0.01 eV that the coupling takes from the gap in r²SCAN on this structure.", "The remaining notes are on the crystal's structure and ground state.", "The crystal lies 7 meV per atom above another structure of this formula, one from OQMD in space group C2/m too but with its atoms arranged differently."]}, "run_times": {"this_property": ["HSE06 single point with band energies (12 atoms, 60 k-points, bands at 6 k-points): 29 s on 16 vCPUs (AMD EPYC).", "r²SCAN single point, 2 runs (12 atoms): 9 s (36 k-points) and 17 s (144 k-points) on 4 vCPUs (AMD EPYC).", "r²SCAN single point with band energies (12 atoms, 36 k-points, bands at 90 k-points): 12 s on 16 vCPUs (AMD EPYC).", "r²SCAN single point with band energies, 2 runs (12 atoms, 36 k-points): 14 s (bands at 52 k-points) and 16 s (bands at 30 k-points) on 4 vCPUs (AMD EPYC).", "r²SCAN+SOC single point with band energies (12 atoms, 36 k-points, with a search for the band edges over many further k-points): 15 s on 16 vCPUs (AMD EPYC).", "Together these used 19 vCPU-minutes.", "Of these, the runs added for a study of the band edges with spin–orbit coupling (methods run: r²SCAN, r²SCAN+SOC) used 11 vCPU-minutes.", "A calculation may also rest on runs that weren't added for it."]}}